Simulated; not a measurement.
{"formula": "RbNaTlBi", "space_group": "R3m", "property": "effective masses", "method": {"name": "r²SCAN+rVV10 without spin–orbit coupling or phonons, as the bare bands' conductivity masses, averaged over each edge's carriers at 300 K", "program": "The DFT code and BoltzTraP2 26.3.1", "known_error": "In our tests on two lead chalcogenides, of whose gaps spin–orbit coupling takes much, masses without it were about four times the measured ones or more."}, "notes": ["A carrier's mass is the harmonic mean over directions.", "The distance to the next band is the least at one k-point, among the states within 0.1 eV of the edge.", "Coordinates of k are in the reciprocal axes of the conventional cell.", "The remaining notes are on the crystal's structure and ground state.", "The ground state's two gaps alone don't show whether spin–orbit coupling has inverted the bands.", "Without spin–orbit coupling, the gap in r²SCAN+rVV10 of a compound of Pb, Bi or Po can be far wider than the real one, as it is in PbTe and Bi₂Te₃.", "With spin–orbit coupling a gap in r²SCAN+rVV10 is usually too narrow, unless the bands are inverted, so it needn't be nearer the real one than the gap without."], "caution": "Some of these results are doubtful; see the notes after them.", "values": {"electron_mass_mₑ": 0.31, "electron_masses_by_direction_mₑ": {"in the ab plane": 0.29, "along c": 0.39}, "electron_density_of_states_mass_mₑ": 1.1, "effective_density_of_conduction_states_at_300_K_per_cm3": 3e+19, "conduction_bottom_at": "near k = (0.32, 0, 0.46)", "distance_to_the_next_conduction_band_eV": 0.82, "hole_mass_mₑ": 0.54, "hole_masses_by_direction_mₑ": {"in the ab plane": 0.41, "along c": 1.4}, "hole_density_of_states_mass_mₑ": 2.0, "effective_density_of_valence_states_at_300_K_per_cm3": 7.1e+19, "valence_top_at": "near k = (0.08, 0.08, 1.4)", "distance_to_the_next_valence_band_eV": 0.47}, "structure": {"cell": {"a": 5.275, "c": 18.798}, "sites": [["Rb", "3a", 0, 0, 0], ["Na", "3a", 0, 0, 0.4776], ["Tl", "3a", 0, 0, 0.2143], ["Bi", "3a", 0, 0, 0.795]], "relaxed_in": "r²SCAN+rVV10", "starting_structure": "a calculated one from the Alexandria database"}, "ground_state": {"method": "r²SCAN+rVV10", "program": "dft", "energy_above_hull_meV_per_atom": 28, "magnetic_order": "none"}, "notes_on_the_results": {"notes": ["Spin–orbit coupling, which is left out, takes much of HSE06's gap, so the real masses may be far from these, and even several times lighter.", "Spin–orbit coupling may invert these bands, which would make these masses false."]}, "run_times": {"this_property": ["r²SCAN+rVV10 single point with band energies, 3 runs (4 atoms, 196 k-points): from 8 s (bands at 49 k-points) to 21 s (bands at 237 k-points) on 4 vCPUs (Intel Xeon), summing to 37 s.", "r²SCAN+rVV10 single point with band energies, 4 runs (4 atoms, 196 k-points): from 7 s (bands at 245 k-points) to 15 s (bands at 320 k-points) on 16 vCPUs (Intel Xeon), summing to 38 s.", "BoltzTraP2, band interpolation and Boltzmann transport (4 atoms, 3 bands, 756 irreducible k-points): 33 s on 4 vCPUs (Intel Xeon).", "Together these used 15 vCPU-minutes."]}}